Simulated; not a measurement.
{"formula": "HfAgZn11", "space_group": "C2/m", "property": "optical response and colour of a metal", "method": {"name": "r²SCAN", "program": "dft", "known_error": "In our tests on 21 metals, its reflectance near 633 nm missed the measured one by 4 percentage points in the median, but by 19 to 28 in copper, TiN and AuAl₂, and in an earlier test by 38 in VN."}, "notes": ["The spectrum is that of independent particles, without local fields or spin–orbit coupling. The free electrons' damping isn't calculated, but taken as 0.1 eV. The transitions between bands are smeared by 0.1 eV, and their lifetimes, which would smooth peaks and dips, are left out.", "A reflectance is a flat surface's at normal incidence, and the colour is that of its mirror reflection in daylight. They and ε are means over polarisations. The film is free-standing and has that mean ε, and the sunlight is AM1.5G. The sphere is far smaller than the wavelength, and a value for a range is a mean over photon energy. The dip is the lowest clear local minimum from 390 to 750 nm, and its place is only rough.", "The lowest plasmon is taken as the first energy at which ε₁ rises through zero with an ε₂ under 2, or under 5 if that zero is sharp. The strongest peak of energy loss can lie far higher. Over 8 eV ε₁ often grazes zero, so the plasmon can be many eV wide, and another zero could have counted. Its energy hasn't been tested against measurement."], "values": {"unscreened_plasma_energy_of_free_electrons_eV": 5.24, "least_unscreened_plasma_energy_over_polarisations_eV": 4.44, "polarisation_of_plasmon_and_onset": "in the direction in which the crystal conducts best", "lowest_plasmon_eV": 12.56, "interband_onset_eV": null, "reflectance_percent": {"450 nm": 61, "550 nm": 59, "633 nm": 58, "650 nm": 58}, "permittivity_at_633_nm": {"ε1": 0.69, "ε2": 27}, "dip_in_reflectance": {"wavelength_nm": 720, "reflectance_percent": 58}, "interband_ε2": {"0.5 eV": 74, "0.75 eV": 61, "1 eV": 43, "1.25 eV": 29, "1.5 eV": 25, "2 eV": 27, "3 eV": 24, "5 eV": 5.1}, "colour_CIELAB": {"L*": 81, "a*": 1, "b*": -2, "C*": 2}, "sunlight_absorbed_by_an_opaque_piece_percent": 35, "daylight_through_a_10_nm_film_percent": 16, "width_of_hyperbolic_range_eV": 0.0, "absorption_of_a_small_sphere_in_water_um2_per_um3": {"400 to 700 nm": 9.8, "700 to 1350 nm": 4.5}, "mean_interband_ε2_from_800_to_2500_nm": 45}, "structure": {"cell": {"a": 5.156, "b": 12.163, "c": 6.678, "beta": 112.84}, "sites": [["Hf", "2a", 0, 0, 0], ["Ag", "2d", 0, 0.5, 0.5], ["Zn", "2c", 0, 0, 0.5], ["Zn", "4e", 0.25, 0.25, 0], ["Zn", "8j", 0.1118, 0.3936, 0.2083], ["Zn", "8j", 0.1684, 0.1774, 0.3479]], "relaxed_in": "r²SCAN", "starting_structure": "a calculated one from the Alexandria database"}, "ground_state": {"method": "r²SCAN", "program": "dft", "energy_above_hull_meV_per_atom": 31, "magnetic_order": "none"}, "notes_on_the_results": {"notes": ["The free electrons' plasma energy is 5.24 eV (6.3 at 7° from a, 4.8 nearly perpendicular to the ab plane and 4.4 along b). The plasmon is given for light polarised in the direction in which the crystal conducts best. With the transitions between bands, the lowest plasmon lies at 12.56 eV, where that polarisation's ε₁ rises through zero and ε₂, with the free electrons' part, is 0.95.", "For light polarised in the direction in which the crystal conducts best, the ε₂ of the transitions between bands is already over 1 at 0.3 eV, the lowest energy that is looked at, so no onset is given. A clear window, in which it stays under 1 just above the plasmon, is looked for only where the plasmon lies under 5 eV.", "At 633 nm, by axis, ε is −5.4 + 27i at 5° from a, 2.4 + 27i nearly perpendicular to the ab plane and 5.1 + 27i along b. Depending on the polarisation, the reflectance runs from 56 to 62%, a contrast of 6 points.", "The absorption of a small sphere of it in water has no strong, clear peak between 0.5 and 5 eV, but rises to 58 μm² per μm³ by 5 eV. The sphere's plasmon needs ε₁ near −3.5 and a small ε₂.", "From 1.53 eV to 2.58 eV, ε₁ is negative for one polarisation and positive for another. But to count as hyperbolic it has to be larger in size than ε₂ in both, and no such range is 0.05 eV wide. Within that stretch it comes nearest at 2.04 eV, where ε is −5.5 + 25i along a and 5.4 + 28i along b."]}, "run_times": {"this_property": ["r²SCAN single point with independent-particle optics (13 atoms, 375 k-points, 156 bands, k·p interpolation between the k-points): 81 s on 16 vCPUs (Intel Xeon)."]}}